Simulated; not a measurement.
{"material": "amorphous Zn₀.₆Ti₀.₄O₁.₄ on GaN", "family": "amorphous insulators on GaN and silicon carbide", "design": {"channel": "GaN", "host": "Zn", "guest": "Ti", "share": 0.4, "nitrogen": 0}, "what": "one periodic stack of amorphous Zn₀.₆Ti₀.₄O₁.₄ and GaN(0001), with two interfaces", "formula": "Ga120Ti21Zn32H18N120O83", "method": "Quenched from the melt with the learned potential PET-MAD, and partly relaxed in r²SCAN with the channel's inner planes held. The barriers use this stack's line-up, HSE06 edges for the channel, and dielectric-dependent PBE0 edges for the vibrating glass. The channel is two mirrored halves, whose backs are capped with hydrogen and face each other across a gap.", "check_against_measurements": {"summary": "Barriers for holes were compared with 18 photoemission values from three groups, mostly of simple oxides on GaN. A change of insulator within one group's values was 0.63 eV off, against 1.03 eV for predicting no change, but among the metal oxides alone it was hardly better than predicting no change. Barriers for electrons failed the same check (1.6 eV off, no better than no change), and oxynitrides, the interface's own dipole and the other properties are unchecked.", "properties": {"barrier for holes": {"bar": "missed, with an error in a change of 0.63 eV, where 0.5 was allowed and predicting no change gives 1.03", "least_change_taken_as_resolved": "0.65 eV"}}, "failed": {"barrier for electrons": "an error in a change of 1.63 eV, against a bar of 0.50 and 1.60 for predicting no change"}}, "known_limit": "Against 12 measured cases on GaN and SiC, ten of this method's conduction edges were within about 0.8 eV, as often high as low. MgO's was about 3 eV too low, and that of an oxide of Al and Ti 1.5 eV too high. So a change in the barrier for electrons between insulators was no better than predicting none.", "caveats": ["By our own rule, a cell is partly crystallised if its cations' strongest Bragg peak is over half a perfect crystal's. Glassy ones have 0.15 to 0.4 of it, and some lie between.", "The hybrid's gaps of these glasses can miss those of real films by about 2 eV either way. Silica's is 9.9 eV against a measured 8.9 (Afanas'ev and Stesmans, 2000), and MgO's barriers on GaN are 2.3 eV for holes and 0.1 for electrons, against a measured 1.2 and 2.8 (Supardan and colleagues, 2019)."], "against_photoemission": "This very pair wasn't compared. In the check's ZnO on GaN, the barrier for holes is 0.71 eV below one group's measured value. This design may miss by another amount.", "quench_ps": 14.7, "partly_crystallised": false, "strongest_bragg_peak_of_the_cations": 0.194, "barriers_ev": {"electrons": 0.579, "holes": 1.064}, "r2scan_gap_at_one_k_point_ev": 2.382, "largest_force_left_ev_angstrom": 0.116, "structure_from_learned_potential": {"lattice_angstrom": [[9.567, 5.524, 0.0], [-9.567, 5.524, 0.0], [0.0, 0.0, 46.438]], "sites_fractional": [["Ga", 0.0008, 0.5015, 0.604], ["Ga", 0.17, 0.8351, 0.605], ["Ga", 0.9963, 0.0014, 0.6039], ["Ga", 0.1674, 0.3353, 0.6048], ["Ga", 0.3328, 0.6675, 0.6026], ["Ga", 0.3338, 0.1678, 0.6038], ["Ga", 0.4996, 0.4983, 0.602], ["Ga", 0.6665, 0.8332, 0.6057], ["Ga", 0.5016, 0.0036, 0.605], ["Ga", 0.6685, 0.3373, 0.6034], ["Ga", 0.8364, 0.6725, 0.6041], ["Ga", 0.8337, 0.1676, 0.6058], ["N", 0.1664, 0.6684, 0.5901], ["N", 0.3356, 0.0021, 0.5903], ["N", 0.1654, 0.1675, 0.5908], ["N", 0.3327, 0.5, 0.5898], ["N", 0.502, 0.8363, 0.591], ["N", 0.5004, 0.3322, 0.5895], ["N", 0.6668, 0.6686, 0.5903], ["N", 0.8297, 0.0001, 0.5909], ["N", 0.669, 0.1696, 0.591], ["N", 0.8348, 0.5046, 0.5905], ["N", 0.0037, 0.8376, 0.5908], ["N", 0.9996, 0.3322, 0.5907], ["Ga", 0.1663, 0.6671, 0.5483], ["Ga", 0.3337, 0.0001, 0.5485], ["Ga", 0.1665, 0.1669, 0.5486], ["Ga", 0.3327, 0.4996, 0.548], ["Ga", 0.5009, 0.8342, 0.5487], ["Ga", 0.5, 0.3327, 0.5478], ["Ga", 0.6671, 0.6676, 0.5484], ["Ga", 0.8326, 0.0, 0.5487], ["Ga", 0.6672, 0.1667, 0.5487], ["Ga", 0.8337, 0.5008, 0.5484], ["Ga", 0.0009, 0.834, 0.5486], ["Ga", 0.9998, 0.3327, 0.5487], ["N", 0.0, 0.5, 0.5345], ["N", 0.1667, 0.8333, 0.5345], ["N", 0.0, 0.0, 0.5345], ["N", 0.1667, 0.3333, 0.5345], ["N", 0.3333, 0.6667, 0.5345], ["N", 0.3333, 0.1667, 0.5345], ["N", 0.5, 0.5, 0.5345], ["N", 0.6667, 0.8333, 0.5345], ["N", 0.5, 0.0, 0.5345], ["N", 0.6667, 0.3333, 0.5345], ["N", 0.8333, 0.6667, 0.5345], ["N", 0.8333, 0.1667, 0.5345], ["Ga", 0.0, 0.5, 0.4923], ["Ga", 0.1667, 0.8333, 0.4923], ["Ga", 0.0, 0.0, 0.4923], ["Ga", 0.1667, 0.3333, 0.4923], ["Ga", 0.3333, 0.6667, 0.4923], ["Ga", 0.3333, 0.1667, 0.4923], ["Ga", 0.5, 0.5, 0.4923], ["Ga", 0.6667, 0.8333, 0.4923], ["Ga", 0.5, 0.0, 0.4923], ["Ga", 0.6667, 0.3333, 0.4923], ["Ga", 0.8333, 0.6667, 0.4923], ["Ga", 0.8333, 0.1667, 0.4923], ["N", 0.1667, 0.6667, 0.4786], ["N", 0.3333, 1.0, 0.4786], ["N", 0.1667, 0.1667, 0.4786], ["N", 0.3333, 0.5, 0.4786], ["N", 0.5, 0.8333, 0.4786], ["N", 0.5, 0.3333, 0.4786], ["N", 0.6667, 0.6667, 0.4786], ["N", 0.8333, 1.0, 0.4786], ["N", 0.6667, 0.1667, 0.4786], ["N", 0.8333, 0.5, 0.4786], ["N", 0.0, 0.8333, 0.4786], ["N", 1.0, 0.3333, 0.4786], ["Ga", 0.1667, 0.6667, 0.4364], ["Ga", 0.3333, 1.0, 0.4364], ["Ga", 0.1667, 0.1667, 0.4364], ["Ga", 0.3333, 0.5, 0.4364], ["Ga", 0.5, 0.8333, 0.4364], ["Ga", 0.5, 0.3333, 0.4364], ["Ga", 0.6667, 0.6667, 0.4364], ["Ga", 0.8333, 1.0, 0.4364], ["Ga", 0.6667, 0.1667, 0.4364], ["Ga", 0.8333, 0.5, 0.4364], ["Ga", 0.0, 0.8333, 0.4364], ["Ga", 1.0, 0.3333, 0.4364], ["N", 0.0, 0.5, 0.4226], ["N", 0.1667, 0.8333, 0.4226], ["N", 0.0, 0.0, 0.4226], ["N", 0.1667, 0.3333, 0.4226], ["N", 0.3333, 0.6667, 0.4226], ["N", 0.3333, 0.1667, 0.4226], ["N", 0.5, 0.5, 0.4226], ["N", 0.6667, 0.8333, 0.4226], ["N", 0.5, 0.0, 0.4226], ["N", 0.6667, 0.3333, 0.4226], ["N", 0.8333, 0.6667, 0.4226], ["N", 0.8333, 0.1667, 0.4226], ["Ga", 0.0, 0.5, 0.3805], ["Ga", 0.1667, 0.8333, 0.3805], ["Ga", 0.0, 0.0, 0.3805], ["Ga", 0.1667, 0.3333, 0.3805], ["Ga", 0.3333, 0.6667, 0.3805], ["Ga", 0.3333, 0.1667, 0.3805], ["Ga", 0.5, 0.5, 0.3805], ["Ga", 0.6667, 0.8333, 0.3805], ["Ga", 0.5, 0.0, 0.3805], ["Ga", 0.6667, 0.3333, 0.3805], ["Ga", 0.8333, 0.6667, 0.3805], ["Ga", 0.8333, 0.1667, 0.3805], ["N", 0.1667, 0.6667, 0.3667], ["N", 0.3333, 1.0, 0.3667], ["N", 0.1667, 0.1667, 0.3667], ["N", 0.3333, 0.5, 0.3667], ["N", 0.5, 0.8333, 0.3667], ["N", 0.5, 0.3333, 0.3667], ["N", 0.6667, 0.6667, 0.3667], ["N", 0.8333, 1.0, 0.3667], ["N", 0.6667, 0.1667, 0.3667], ["N", 0.8333, 0.5, 0.3667], ["N", 0.0, 0.8333, 0.3667], ["N", 1.0, 0.3333, 0.3667], ["H", 0.3333, 1.0, 0.3447], ["H", 0.1667, 0.1667, 0.3447], ["H", 0.3333, 0.5, 0.3447], ["H", 0.5, 0.8333, 0.3447], ["H", 0.6667, 0.6667, 0.3447], ["H", 0.6667, 0.1667, 0.3447], ["H", 0.8333, 0.5, 0.3447], ["H", 0.0, 0.8333, 0.3447], ["H", 1.0, 0.3333, 0.3447], ["Ga", 0.9996, 0.5, 0.0014], ["Ga", 0.172, 0.835, 0.9994], ["Ga", 0.9972, 0.9964, 0.9977], ["Ga", 0.165, 0.3349, 0.0009], ["Ga", 0.334, 0.6654, 0.0015], ["Ga", 0.3301, 0.1675, 0.9993], ["Ga", 0.5012, 0.5008, 0.9985], ["Ga", 0.6657, 0.8313, 0.9999], ["Ga", 0.5005, 0.9998, 0.0018], ["Ga", 0.6685, 0.3333, 0.0002], ["Ga", 0.8314, 0.6656, 0.9995], ["Ga", 0.833, 0.1659, 0.0017], ["N", 0.1671, 0.6677, 0.0142], ["N", 0.3345, 0.0039, 0.0139], ["N", 0.1619, 0.1643, 0.0129], ["N", 0.3356, 0.4995, 0.0139], ["N", 0.5003, 0.8318, 0.0147], ["N", 0.4988, 0.3332, 0.0129], ["N", 0.6651, 0.6658, 0.0139], ["N", 0.834, 0.9977, 0.0136], ["N", 0.6662, 0.1665, 0.0148], ["N", 0.8335, 0.5016, 0.014], ["N", 0.0023, 0.8324, 0.0122], ["N", 0.9984, 0.3323, 0.0148], ["Ga", 0.1668, 0.6672, 0.056], ["Ga", 0.3334, 0.0008, 0.0558], ["Ga", 0.1657, 0.1658, 0.0553], ["Ga", 0.3344, 0.5, 0.0559], ["Ga", 0.5005, 0.833, 0.0563], ["Ga", 0.4998, 0.3335, 0.0552], ["Ga", 0.6661, 0.6663, 0.0557], ["Ga", 0.8338, 0.9993, 0.0556], ["Ga", 0.6666, 0.1669, 0.0563], ["Ga", 0.8332, 0.5004, 0.0559], ["Ga", 0.0004, 0.8334, 0.055], ["Ga", 0.0, 0.3332, 0.0564], ["N", 0.0, 0.5, 0.0697], ["N", 0.1667, 0.8333, 0.0697], ["N", 0.0, 0.0, 0.0697], ["N", 0.1667, 0.3333, 0.0697], ["N", 0.3333, 0.6667, 0.0697], ["N", 0.3333, 0.1667, 0.0697], ["N", 0.5, 0.5, 0.0697], ["N", 0.6667, 0.8333, 0.0697], ["N", 0.5, 0.0, 0.0697], ["N", 0.6667, 0.3333, 0.0697], ["N", 0.8333, 0.6667, 0.0697], ["N", 0.8333, 0.1667, 0.0697], ["Ga", 0.0, 0.5, 0.1119], ["Ga", 0.1667, 0.8333, 0.1119], ["Ga", 0.0, 0.0, 0.1119], ["Ga", 0.1667, 0.3333, 0.1119], ["Ga", 0.3333, 0.6667, 0.1119], ["Ga", 0.3333, 0.1667, 0.1119], ["Ga", 0.5, 0.5, 0.1119], ["Ga", 0.6667, 0.8333, 0.1119], ["Ga", 0.5, 0.0, 0.1119], ["Ga", 0.6667, 0.3333, 0.1119], ["Ga", 0.8333, 0.6667, 0.1119], ["Ga", 0.8333, 0.1667, 0.1119], ["N", 0.1667, 0.6667, 0.1256], ["N", 0.3333, 1.0, 0.1256], ["N", 0.1667, 0.1667, 0.1256], ["N", 0.3333, 0.5, 0.1256], ["N", 0.5, 0.8333, 0.1256], ["N", 0.5, 0.3333, 0.1256], ["N", 0.6667, 0.6667, 0.1256], ["N", 0.8333, 1.0, 0.1256], ["N", 0.6667, 0.1667, 0.1256], ["N", 0.8333, 0.5, 0.1256], ["N", 0.0, 0.8333, 0.1256], ["N", 1.0, 0.3333, 0.1256], ["Ga", 0.1667, 0.6667, 0.1678], ["Ga", 0.3333, 1.0, 0.1678], ["Ga", 0.1667, 0.1667, 0.1678], ["Ga", 0.3333, 0.5, 0.1678], ["Ga", 0.5, 0.8333, 0.1678], ["Ga", 0.5, 0.3333, 0.1678], ["Ga", 0.6667, 0.6667, 0.1678], ["Ga", 0.8333, 1.0, 0.1678], ["Ga", 0.6667, 0.1667, 0.1678], ["Ga", 0.8333, 0.5, 0.1678], ["Ga", 0.0, 0.8333, 0.1678], ["Ga", 1.0, 0.3333, 0.1678], ["N", 0.0, 0.5, 0.1816], ["N", 0.1667, 0.8333, 0.1816], ["N", 0.0, 0.0, 0.1816], ["N", 0.1667, 0.3333, 0.1816], ["N", 0.3333, 0.6667, 0.1816], ["N", 0.3333, 0.1667, 0.1816], ["N", 0.5, 0.5, 0.1816], ["N", 0.6667, 0.8333, 0.1816], ["N", 0.5, 0.0, 0.1816], ["N", 0.6667, 0.3333, 0.1816], ["N", 0.8333, 0.6667, 0.1816], ["N", 0.8333, 0.1667, 0.1816], ["Ga", 0.0, 0.5, 0.2237], ["Ga", 0.1667, 0.8333, 0.2237], ["Ga", 0.0, 0.0, 0.2237], ["Ga", 0.1667, 0.3333, 0.2237], ["Ga", 0.3333, 0.6667, 0.2237], ["Ga", 0.3333, 0.1667, 0.2237], ["Ga", 0.5, 0.5, 0.2237], ["Ga", 0.6667, 0.8333, 0.2237], ["Ga", 0.5, 0.0, 0.2237], ["Ga", 0.6667, 0.3333, 0.2237], ["Ga", 0.8333, 0.6667, 0.2237], ["Ga", 0.8333, 0.1667, 0.2237], ["N", 0.1667, 0.6667, 0.2375], ["N", 0.3333, 1.0, 0.2375], ["N", 0.1667, 0.1667, 0.2375], ["N", 0.3333, 0.5, 0.2375], ["N", 0.5, 0.8333, 0.2375], ["N", 0.5, 0.3333, 0.2375], ["N", 0.6667, 0.6667, 0.2375], ["N", 0.8333, 1.0, 0.2375], ["N", 0.6667, 0.1667, 0.2375], ["N", 0.8333, 0.5, 0.2375], ["N", 0.0, 0.8333, 0.2375], ["N", 1.0, 0.3333, 0.2375], ["H", 0.3333, 1.0, 0.2595], ["H", 0.1667, 0.1667, 0.2595], ["H", 0.3333, 0.5, 0.2595], ["H", 0.5, 0.8333, 0.2595], ["H", 0.6667, 0.6667, 0.2595], ["H", 0.6667, 0.1667, 0.2595], ["H", 0.8333, 0.5, 0.2595], ["H", 0.0, 0.8333, 0.2595], ["H", 1.0, 0.3333, 0.2595], ["O", 0.2361, 0.6424, 0.8645], ["O", 0.9806, 0.9984, 0.6443], ["O", 0.3986, 0.2966, 0.9105], ["O", 0.5307, 0.2055, 0.8678], ["Zn", 0.008, 0.1798, 0.6657], ["Ti", 0.6688, 0.6372, 0.9353], ["Ti", 0.7254, 0.1402, 0.8359], ["Zn", 0.6224, 0.1275, 0.7772], ["O", 0.8744, 0.6394, 0.7996], ["O", 0.9056, 0.7851, 0.8541], ["O", 0.1294, 0.3677, 0.8587], ["Zn", 0.3442, 0.5484, 0.8778], ["Zn", 0.4416, 0.7805, 0.7615], ["O", 0.7739, 0.921, 0.6978], ["O", 0.5285, 0.0832, 0.8179], ["Zn", 0.4931, 0.6564, 0.6589], ["Zn", 0.255, 0.8858, 0.7569], ["Ti", 0.8728, 0.9413, 0.8403], ["O", 0.3362, 0.9378, 0.9033], ["O", 0.224, 0.862, 0.9603], ["O", 0.6886, 0.5192, 0.91], ["O", 0.6792, 0.8007, 0.8511], ["O", 0.2083, 0.4482, 0.7412], ["O", 0.0982, 0.9419, 0.9045], ["O", 0.5218, 0.8812, 0.914], ["Zn", 0.5149, 0.1798, 0.6632], ["O", 0.6652, 0.8269, 0.6467], ["O", 0.6772, 0.3345, 0.961], ["O", 0.6662, 0.8387, 0.9596], ["O", 0.9838, 0.6488, 0.7358], ["Ti", 0.136, 0.4976, 0.9364], ["O", 0.8543, 0.2752, 0.8608], ["O", 0.6349, 0.1257, 0.6977], ["O", 0.92, 0.1994, 0.7049], ["O", 0.7129, 0.5186, 0.8547], ["O", 0.0936, 0.8601, 0.7763], ["Zn", 0.0234, 0.9948, 0.7755], ["O", 0.3305, 0.1708, 0.6438], ["O", 0.495, 0.4859, 0.6417], ["Zn", 0.7867, 0.4547, 0.8175], ["O", 0.5065, 0.0116, 0.6452], ["O", 0.1468, 0.3161, 0.795], ["Ti", 0.8464, 0.8279, 0.671], ["O", 0.5394, 0.6661, 0.9002], ["O", 0.4398, 0.8201, 0.6941], ["O", 0.5712, 0.3548, 0.8093], ["O", 0.185, 0.1935, 0.6886], ["Zn", 0.5328, 0.3893, 0.8803], ["O", 0.1762, 0.3648, 0.9618], ["O", 0.002, 0.4856, 0.9622], ["O", 0.1955, 0.675, 0.9182], ["O", 0.0935, 0.1762, 0.9166], ["O", 0.8324, 0.1652, 0.6466], ["Zn", 0.335, 0.8307, 0.6618], ["O", 0.0002, 0.4907, 0.8237], ["Zn", 0.1545, 0.9973, 0.6574], ["O", 0.0059, 0.9713, 0.8149], ["Ti", 0.6492, 0.8417, 0.8896], ["O", 0.9405, 0.3836, 0.7516], ["O", 0.0689, 0.1249, 0.7446], ["O", 0.5, 0.6719, 0.7443], ["O", 0.7163, 0.5655, 0.7502], ["O", 0.9885, 0.9756, 0.9576], ["Zn", 0.1651, 0.5083, 0.6613], ["O", 0.8287, 0.6895, 0.6437], ["Zn", 0.6741, 0.7119, 0.7304], ["O", 0.2665, 0.4607, 0.9138], ["Zn", 0.8085, 0.5534, 0.7125], ["Ti", 0.346, 0.8172, 0.9402], ["Ti", 0.2132, 0.3119, 0.7585], ["O", 0.001, 0.4902, 0.643], ["Ti", 0.4649, 0.1964, 0.8306], ["O", 0.5031, 0.9707, 0.9625], ["O", 0.3782, 0.5018, 0.6868], ["O", 0.7935, 0.0004, 0.9124], ["Ti", 0.189, 0.7603, 0.8803], ["Zn", 0.603, 0.6083, 0.8435], ["O", 0.2322, 0.6939, 0.7571], ["Zn", 0.5788, 0.4008, 0.7688], ["Zn", 0.0408, 0.7999, 0.8192], ["O", 0.32, 0.6675, 0.9616], ["O", 0.4225, 0.4619, 0.8524], ["O", 0.8106, 0.1528, 0.9622], ["Zn", 0.148, 0.0397, 0.7147], ["O", 0.726, 0.6523, 0.6935], ["O", 0.8278, 0.4018, 0.6994], ["O", 0.3187, 0.1808, 0.9591], ["Zn", 0.661, 0.9943, 0.6685], ["Ti", 0.3407, 0.3349, 0.6709], ["O", 0.5117, 0.5012, 0.9579], ["O", 0.6303, 0.2631, 0.7468], ["Zn", 0.2388, 0.3176, 0.8325], ["Ti", 0.841, 0.6497, 0.8808], ["Ti", 0.2583, 0.3094, 0.9313], ["O", 0.181, 0.8636, 0.85], ["O", 0.2843, 0.1653, 0.8377], ["Ti", 0.6732, 0.9975, 0.9431], ["O", 0.4832, 0.3103, 0.689], ["Ti", 0.902, 0.7083, 0.7628], ["Ti", 0.0943, 0.5511, 0.7357], ["O", 0.8064, 0.7851, 0.906], ["O", 0.38, 0.3112, 0.7562], ["Zn", 0.4735, 0.9759, 0.7177], ["O", 0.99, 0.3803, 0.9119], ["Zn", 0.6654, 0.5093, 0.6603], ["O", 0.8573, 0.8514, 0.7517], ["O", 0.1743, 0.3398, 0.6452], ["Zn", 0.1521, 0.0204, 0.8644], ["O", 0.6528, 0.1561, 0.9179], ["O", 0.7605, 0.0868, 0.749], ["O", 0.7995, 0.6663, 0.9606], ["Zn", 0.9844, 0.2227, 0.8876], ["Ti", 0.9613, 0.9752, 0.92], ["Zn", 0.8379, 0.3407, 0.66], ["O", 0.3088, 0.0232, 0.7241], ["Ti", 0.0276, 0.4583, 0.8592], ["Zn", 0.5238, 0.3232, 0.9423], ["O", 0.3324, 0.6655, 0.6425], ["Ti", 0.7786, 0.2568, 0.7244], ["O", 0.6186, 0.9977, 0.8664], ["O", 0.9912, 0.6145, 0.8794], ["Zn", 0.2383, 0.0119, 0.9348], ["Zn", 0.4481, 0.223, 0.7264], ["Zn", 0.98, 0.3531, 0.7918], ["O", 0.1893, 0.852, 0.6446], ["Zn", 0.823, 0.3206, 0.9394], ["Ti", 0.5304, 0.0552, 0.8918], ["O", 0.0067, 0.89, 0.6911], ["O", 0.4626, 0.9586, 0.7608], ["O", 0.1586, 0.5749, 0.6997], ["O", 0.7784, 0.2691, 0.8041], ["O", 0.8034, 0.0474, 0.8219], ["O", 0.9739, 0.0499, 0.8696], ["Ti", 0.8707, 0.049, 0.7272], ["O", 0.6736, 0.3469, 0.6439], ["Zn", 0.3607, 0.6264, 0.7134]]}, "structure_after_r2scan": {"lattice_angstrom": [[9.567, 5.524, 0.0], [-9.567, 5.524, 0.0], [0.0, 0.0, 46.438]], "sites_fractional": [["Ga", 0.0006, 0.5002, 0.6041], ["Ga", 0.1702, 0.8343, 0.6052], ["Ga", 0.9958, 0.9992, 0.6041], ["Ga", 0.1671, 0.3334, 0.6049], ["Ga", 0.3325, 0.6657, 0.6027], ["Ga", 0.3342, 0.1669, 0.6032], ["Ga", 0.4993, 0.4969, 0.6023], ["Ga", 0.666, 0.8313, 0.6059], ["Ga", 0.5011, 0.0017, 0.6049], ["Ga", 0.6686, 0.3357, 0.6034], ["Ga", 0.8362, 0.6712, 0.6039], ["Ga", 0.8338, 0.1659, 0.6056], ["N", 0.1664, 0.6675, 0.5902], ["N", 0.3357, 0.0009, 0.5902], ["N", 0.165, 0.1657, 0.5908], ["N", 0.3325, 0.4983, 0.5899], ["N", 0.5016, 0.8347, 0.5911], ["N", 0.5011, 0.3317, 0.5894], ["N", 0.6664, 0.6672, 0.5903], ["N", 0.8296, 0.9983, 0.5909], ["N", 0.6689, 0.168, 0.591], ["N", 0.8347, 0.5033, 0.5905], ["N", 0.004, 0.8365, 0.5908], ["N", 0.9998, 0.3311, 0.5906], ["Ga", 0.1663, 0.6671, 0.5484], ["Ga", 0.3338, 0.9999, 0.5485], ["Ga", 0.1663, 0.1667, 0.5486], ["Ga", 0.3327, 0.4994, 0.5481], ["Ga", 0.5009, 0.8341, 0.5488], ["Ga", 0.5002, 0.3329, 0.5478], ["Ga", 0.6669, 0.6674, 0.5484], ["Ga", 0.8325, 0.9998, 0.5487], ["Ga", 0.6671, 0.1666, 0.5487], ["Ga", 0.8337, 0.5007, 0.5484], ["Ga", 0.0011, 0.834, 0.5486], ["Ga", 0.9999, 0.3326, 0.5487], ["N", 0.0, 0.5, 0.5345], ["N", 0.1667, 0.8333, 0.5345], ["N", 0.0, 0.0, 0.5345], ["N", 0.1667, 0.3333, 0.5345], ["N", 0.3333, 0.6667, 0.5345], ["N", 0.3333, 0.1667, 0.5345], ["N", 0.5, 0.5, 0.5345], ["N", 0.6667, 0.8333, 0.5345], ["N", 0.5, 0.0, 0.5345], ["N", 0.6667, 0.3333, 0.5345], ["N", 0.8333, 0.6667, 0.5345], ["N", 0.8333, 0.1667, 0.5345], ["Ga", 0.0, 0.5, 0.4923], ["Ga", 0.1667, 0.8333, 0.4923], ["Ga", 0.0, 0.0, 0.4923], ["Ga", 0.1667, 0.3333, 0.4923], ["Ga", 0.3333, 0.6667, 0.4923], ["Ga", 0.3333, 0.1667, 0.4923], ["Ga", 0.5, 0.5, 0.4923], ["Ga", 0.6667, 0.8333, 0.4923], ["Ga", 0.5, 0.0, 0.4923], ["Ga", 0.6667, 0.3333, 0.4923], ["Ga", 0.8333, 0.6667, 0.4923], ["Ga", 0.8333, 0.1667, 0.4923], ["N", 0.1667, 0.6667, 0.4786], ["N", 0.3333, 1.0, 0.4786], ["N", 0.1667, 0.1667, 0.4786], ["N", 0.3333, 0.5, 0.4786], ["N", 0.5, 0.8333, 0.4786], ["N", 0.5, 0.3333, 0.4786], ["N", 0.6667, 0.6667, 0.4786], ["N", 0.8333, 1.0, 0.4786], ["N", 0.6667, 0.1667, 0.4786], ["N", 0.8333, 0.5, 0.4786], ["N", 0.0, 0.8333, 0.4786], ["N", 1.0, 0.3333, 0.4786], ["Ga", 0.1667, 0.6667, 0.4364], ["Ga", 0.3333, 1.0, 0.4364], ["Ga", 0.1667, 0.1667, 0.4364], ["Ga", 0.3333, 0.5, 0.4364], ["Ga", 0.5, 0.8333, 0.4364], ["Ga", 0.5, 0.3333, 0.4364], ["Ga", 0.6667, 0.6667, 0.4364], ["Ga", 0.8333, 1.0, 0.4364], ["Ga", 0.6667, 0.1667, 0.4364], ["Ga", 0.8333, 0.5, 0.4364], ["Ga", 0.0, 0.8333, 0.4364], ["Ga", 1.0, 0.3333, 0.4364], ["N", 0.0, 0.5, 0.4226], ["N", 0.1667, 0.8333, 0.4226], ["N", 0.0, 0.0, 0.4226], ["N", 0.1667, 0.3333, 0.4226], ["N", 0.3333, 0.6667, 0.4226], ["N", 0.3333, 0.1667, 0.4226], ["N", 0.5, 0.5, 0.4226], ["N", 0.6667, 0.8333, 0.4226], ["N", 0.5, 0.0, 0.4226], ["N", 0.6667, 0.3333, 0.4226], ["N", 0.8333, 0.6667, 0.4226], ["N", 0.8333, 0.1667, 0.4226], ["Ga", 0.0, 0.5, 0.3805], ["Ga", 0.1667, 0.8333, 0.3805], ["Ga", 0.0, 0.0, 0.3805], ["Ga", 0.1667, 0.3333, 0.3805], ["Ga", 0.3333, 0.6667, 0.3805], ["Ga", 0.3333, 0.1667, 0.3805], ["Ga", 0.5, 0.5, 0.3805], ["Ga", 0.6667, 0.8333, 0.3805], ["Ga", 0.5, 0.0, 0.3805], ["Ga", 0.6667, 0.3333, 0.3805], ["Ga", 0.8333, 0.6667, 0.3805], ["Ga", 0.8333, 0.1667, 0.3805], ["N", 0.1667, 0.6667, 0.3667], ["N", 0.3333, 1.0, 0.3667], ["N", 0.1667, 0.1667, 0.3667], ["N", 0.3333, 0.5, 0.3667], ["N", 0.5, 0.8333, 0.3667], ["N", 0.5, 0.3333, 0.3667], ["N", 0.6667, 0.6667, 0.3667], ["N", 0.8333, 1.0, 0.3667], ["N", 0.6667, 0.1667, 0.3667], ["N", 0.8333, 0.5, 0.3667], ["N", 0.0, 0.8333, 0.3667], ["N", 1.0, 0.3333, 0.3667], ["H", 0.3333, 1.0, 0.3447], ["H", 0.1667, 0.1667, 0.3447], ["H", 0.3333, 0.5, 0.3447], ["H", 0.5, 0.8333, 0.3447], ["H", 0.6667, 0.6667, 0.3447], ["H", 0.6667, 0.1667, 0.3447], ["H", 0.8333, 0.5, 0.3447], ["H", 0.0, 0.8333, 0.3447], ["H", 1.0, 0.3333, 0.3447], ["Ga", 0.9995, 0.4998, 0.001], ["Ga", 0.1717, 0.8348, 0.9993], ["Ga", 0.9975, 0.9969, 0.9981], ["Ga", 0.1649, 0.3348, 0.0007], ["Ga", 0.3337, 0.6655, 0.0014], ["Ga", 0.3295, 0.1671, 0.9991], ["Ga", 0.501, 0.5009, 0.9987], ["Ga", 0.6657, 0.8315, 0.9997], ["Ga", 0.5004, 0.9997, 0.0017], ["Ga", 0.6681, 0.3334, 1.0], ["Ga", 0.8317, 0.666, 0.9994], ["Ga", 0.8329, 0.1659, 0.0016], ["N", 0.1669, 0.6675, 0.0141], ["N", 0.3345, 0.0037, 0.0137], ["N", 0.1621, 0.1648, 0.013], ["N", 0.3352, 0.4994, 0.0139], ["N", 0.5004, 0.8318, 0.0146], ["N", 0.4987, 0.333, 0.0128], ["N", 0.6656, 0.6663, 0.0138], ["N", 0.8336, 0.9977, 0.0135], ["N", 0.6662, 0.1667, 0.0146], ["N", 0.8335, 0.5016, 0.0138], ["N", 0.0023, 0.8326, 0.0123], ["N", 0.9986, 0.3324, 0.0146], ["Ga", 0.1666, 0.6671, 0.056], ["Ga", 0.3335, 0.0009, 0.0558], ["Ga", 0.1657, 0.166, 0.0554], ["Ga", 0.3342, 0.5, 0.0559], ["Ga", 0.5005, 0.833, 0.0562], ["Ga", 0.4997, 0.3334, 0.0552], ["Ga", 0.6662, 0.6665, 0.0556], ["Ga", 0.8336, 0.9993, 0.0556], ["Ga", 0.6665, 0.167, 0.0562], ["Ga", 0.8332, 0.5005, 0.0558], ["Ga", 0.0004, 0.8332, 0.0551], ["Ga", 0.9999, 0.3332, 0.0563], ["N", 0.0, 0.5, 0.0697], ["N", 0.1667, 0.8333, 0.0697], ["N", 0.0, 0.0, 0.0697], ["N", 0.1667, 0.3333, 0.0697], ["N", 0.3333, 0.6667, 0.0697], ["N", 0.3333, 0.1667, 0.0697], ["N", 0.5, 0.5, 0.0697], ["N", 0.6667, 0.8333, 0.0697], ["N", 0.5, 0.0, 0.0697], ["N", 0.6667, 0.3333, 0.0697], ["N", 0.8333, 0.6667, 0.0697], ["N", 0.8333, 0.1667, 0.0697], ["Ga", 0.0, 0.5, 0.1119], ["Ga", 0.1667, 0.8333, 0.1119], ["Ga", 0.0, 0.0, 0.1119], ["Ga", 0.1667, 0.3333, 0.1119], ["Ga", 0.3333, 0.6667, 0.1119], ["Ga", 0.3333, 0.1667, 0.1119], ["Ga", 0.5, 0.5, 0.1119], ["Ga", 0.6667, 0.8333, 0.1119], ["Ga", 0.5, 0.0, 0.1119], ["Ga", 0.6667, 0.3333, 0.1119], ["Ga", 0.8333, 0.6667, 0.1119], ["Ga", 0.8333, 0.1667, 0.1119], ["N", 0.1667, 0.6667, 0.1256], ["N", 0.3333, 1.0, 0.1256], ["N", 0.1667, 0.1667, 0.1256], ["N", 0.3333, 0.5, 0.1256], ["N", 0.5, 0.8333, 0.1256], ["N", 0.5, 0.3333, 0.1256], ["N", 0.6667, 0.6667, 0.1256], ["N", 0.8333, 1.0, 0.1256], ["N", 0.6667, 0.1667, 0.1256], ["N", 0.8333, 0.5, 0.1256], ["N", 0.0, 0.8333, 0.1256], ["N", 1.0, 0.3333, 0.1256], ["Ga", 0.1667, 0.6667, 0.1678], ["Ga", 0.3333, 1.0, 0.1678], ["Ga", 0.1667, 0.1667, 0.1678], ["Ga", 0.3333, 0.5, 0.1678], ["Ga", 0.5, 0.8333, 0.1678], ["Ga", 0.5, 0.3333, 0.1678], ["Ga", 0.6667, 0.6667, 0.1678], ["Ga", 0.8333, 1.0, 0.1678], ["Ga", 0.6667, 0.1667, 0.1678], ["Ga", 0.8333, 0.5, 0.1678], ["Ga", 0.0, 0.8333, 0.1678], ["Ga", 1.0, 0.3333, 0.1678], ["N", 0.0, 0.5, 0.1816], ["N", 0.1667, 0.8333, 0.1816], ["N", 0.0, 0.0, 0.1816], ["N", 0.1667, 0.3333, 0.1816], ["N", 0.3333, 0.6667, 0.1816], ["N", 0.3333, 0.1667, 0.1816], ["N", 0.5, 0.5, 0.1816], ["N", 0.6667, 0.8333, 0.1816], ["N", 0.5, 0.0, 0.1816], ["N", 0.6667, 0.3333, 0.1816], ["N", 0.8333, 0.6667, 0.1816], ["N", 0.8333, 0.1667, 0.1816], ["Ga", 0.0, 0.5, 0.2237], ["Ga", 0.1667, 0.8333, 0.2237], ["Ga", 0.0, 0.0, 0.2237], ["Ga", 0.1667, 0.3333, 0.2237], ["Ga", 0.3333, 0.6667, 0.2237], ["Ga", 0.3333, 0.1667, 0.2237], ["Ga", 0.5, 0.5, 0.2237], ["Ga", 0.6667, 0.8333, 0.2237], ["Ga", 0.5, 0.0, 0.2237], ["Ga", 0.6667, 0.3333, 0.2237], ["Ga", 0.8333, 0.6667, 0.2237], ["Ga", 0.8333, 0.1667, 0.2237], ["N", 0.1667, 0.6667, 0.2375], ["N", 0.3333, 1.0, 0.2375], ["N", 0.1667, 0.1667, 0.2375], ["N", 0.3333, 0.5, 0.2375], ["N", 0.5, 0.8333, 0.2375], ["N", 0.5, 0.3333, 0.2375], ["N", 0.6667, 0.6667, 0.2375], ["N", 0.8333, 1.0, 0.2375], ["N", 0.6667, 0.1667, 0.2375], ["N", 0.8333, 0.5, 0.2375], ["N", 0.0, 0.8333, 0.2375], ["N", 1.0, 0.3333, 0.2375], ["H", 0.3333, 1.0, 0.2595], ["H", 0.1667, 0.1667, 0.2595], ["H", 0.3333, 0.5, 0.2595], ["H", 0.5, 0.8333, 0.2595], ["H", 0.6667, 0.6667, 0.2595], ["H", 0.6667, 0.1667, 0.2595], ["H", 0.8333, 0.5, 0.2595], ["H", 0.0, 0.8333, 0.2595], ["H", 1.0, 0.3333, 0.2595], ["O", 0.231, 0.6344, 0.8642], ["O", 0.9798, 0.9934, 0.6445], ["O", 0.3958, 0.2956, 0.9105], ["O", 0.5287, 0.2015, 0.868], ["Zn", 0.0088, 0.1748, 0.6659], ["Ti", 0.6687, 0.639, 0.9362], ["Ti", 0.7208, 0.1319, 0.836], ["Zn", 0.6156, 0.1168, 0.778], ["O", 0.8709, 0.6313, 0.8001], ["O", 0.9017, 0.779, 0.8548], ["O", 0.1248, 0.3604, 0.8589], ["Zn", 0.3416, 0.5434, 0.8776], ["Zn", 0.4382, 0.766, 0.7623], ["O", 0.7721, 0.9071, 0.6986], ["O", 0.5211, 0.0738, 0.8182], ["Zn", 0.4913, 0.6556, 0.6602], ["Zn", 0.2551, 0.8734, 0.7568], ["Ti", 0.8691, 0.9345, 0.8397], ["O", 0.3328, 0.9347, 0.9038], ["O", 0.222, 0.8589, 0.9602], ["O", 0.6848, 0.5195, 0.9103], ["O", 0.6753, 0.7942, 0.8508], ["O", 0.2082, 0.4351, 0.7411], ["O", 0.0914, 0.9355, 0.905], ["O", 0.5211, 0.8799, 0.9143], ["Zn", 0.5127, 0.1743, 0.6626], ["O", 0.6639, 0.8246, 0.6468], ["O", 0.6751, 0.3346, 0.9607], ["O", 0.6665, 0.8376, 0.9592], ["O", 0.9803, 0.6356, 0.736], ["Ti", 0.134, 0.4936, 0.9361], ["O", 0.8498, 0.2638, 0.8612], ["O", 0.6363, 0.1134, 0.6981], ["O", 0.9215, 0.1862, 0.7045], ["O", 0.7107, 0.5131, 0.8553], ["O", 0.0933, 0.8477, 0.7761], ["Zn", 0.0256, 0.9838, 0.7751], ["O", 0.3354, 0.1712, 0.6431], ["O", 0.4952, 0.4835, 0.642], ["Zn", 0.784, 0.4469, 0.8182], ["O", 0.5057, 0.007, 0.6453], ["O", 0.1421, 0.3068, 0.7955], ["Ti", 0.8484, 0.8225, 0.6716], ["O", 0.5341, 0.6631, 0.8992], ["O", 0.4344, 0.8046, 0.6941], ["O", 0.5683, 0.3473, 0.8099], ["O", 0.1858, 0.1805, 0.6874], ["Zn", 0.5313, 0.3849, 0.8804], ["O", 0.1723, 0.3599, 0.9615], ["O", 0.9999, 0.483, 0.9619], ["O", 0.1968, 0.6713, 0.9182], ["O", 0.0878, 0.1721, 0.916], ["O", 0.8325, 0.1617, 0.6463], ["Zn", 0.3326, 0.8251, 0.6623], ["O", 0.992, 0.4804, 0.8247], ["Zn", 0.1578, 0.9993, 0.6579], ["O", 0.9993, 0.9575, 0.8142], ["Ti", 0.6465, 0.8383, 0.8893], ["O", 0.9395, 0.3714, 0.7522], ["O", 0.0708, 0.1153, 0.7446], ["O", 0.5005, 0.6613, 0.7447], ["O", 0.7145, 0.5547, 0.7502], ["O", 0.9882, 0.9754, 0.9581], ["Zn", 0.1635, 0.502, 0.6612], ["O", 0.8286, 0.6868, 0.6433], ["Zn", 0.6742, 0.7033, 0.73], ["O", 0.2623, 0.456, 0.9137], ["Zn", 0.8036, 0.5374, 0.713], ["Ti", 0.3457, 0.8154, 0.9405], ["Ti", 0.2112, 0.3011, 0.7595], ["O", 0.0002, 0.4876, 0.643], ["Ti", 0.4604, 0.1889, 0.831], ["O", 0.5028, 0.9694, 0.9624], ["O", 0.3795, 0.4941, 0.6872], ["O", 0.794, 0.0035, 0.9117], ["Ti", 0.1843, 0.7514, 0.8804], ["Zn", 0.6005, 0.6015, 0.8435], ["O", 0.2307, 0.6808, 0.7566], ["Zn", 0.576, 0.3935, 0.7695], ["Zn", 0.0363, 0.7887, 0.8198], ["O", 0.3201, 0.6652, 0.9616], ["O", 0.4191, 0.4563, 0.8522], ["O", 0.8091, 0.152, 0.9621], ["Zn", 0.1514, 0.0316, 0.7152], ["O", 0.7287, 0.6427, 0.6935], ["O", 0.8304, 0.3899, 0.7001], ["O", 0.3159, 0.1784, 0.9589], ["Zn", 0.6635, 0.9911, 0.6679], ["Ti", 0.3441, 0.3291, 0.6712], ["O", 0.5123, 0.5024, 0.9582], ["O", 0.6288, 0.2513, 0.7471], ["Zn", 0.234, 0.3092, 0.8331], ["Ti", 0.8376, 0.6454, 0.8815], ["Ti", 0.2527, 0.3038, 0.931], ["O", 0.1764, 0.856, 0.8504], ["O", 0.2797, 0.157, 0.8381], ["Ti", 0.6732, 0.9971, 0.9429], ["O", 0.4816, 0.2996, 0.6896], ["Ti", 0.9007, 0.6978, 0.763], ["Ti", 0.0885, 0.538, 0.7357], ["O", 0.8004, 0.7846, 0.9064], ["O", 0.3775, 0.2984, 0.757], ["Zn", 0.476, 0.9623, 0.7179], ["O", 0.9873, 0.3787, 0.9112], ["Zn", 0.6677, 0.5078, 0.6597], ["O", 0.859, 0.8407, 0.7514], ["O", 0.1732, 0.3348, 0.6453], ["Zn", 0.1454, 0.0114, 0.8645], ["O", 0.6517, 0.1528, 0.9178], ["O", 0.762, 0.078, 0.7489], ["O", 0.8022, 0.6677, 0.9604], ["Zn", 0.9685, 0.2091, 0.8883], ["Ti", 0.9583, 0.9719, 0.9205], ["Zn", 0.8385, 0.3368, 0.6603], ["O", 0.3104, 0.0121, 0.724], ["Ti", 0.0234, 0.4486, 0.8603], ["Zn", 0.521, 0.3248, 0.9424], ["O", 0.3305, 0.6608, 0.6424], ["Ti", 0.7752, 0.2426, 0.7251], ["O", 0.6119, 0.9899, 0.8662], ["O", 0.9875, 0.6102, 0.88], ["Zn", 0.2357, 0.008, 0.9346], ["Zn", 0.448, 0.2123, 0.7272], ["Zn", 0.9757, 0.3438, 0.7928], ["O", 0.1909, 0.8526, 0.6447], ["Zn", 0.8216, 0.3214, 0.9394], ["Ti", 0.5267, 0.0503, 0.8921], ["O", 0.0075, 0.8839, 0.6915], ["O", 0.4627, 0.9461, 0.7609], ["O", 0.1539, 0.5603, 0.6999], ["O", 0.7724, 0.2591, 0.8044], ["O", 0.7982, 0.0392, 0.8215], ["O", 0.9724, 0.0455, 0.8685], ["Ti", 0.8719, 0.0386, 0.7275], ["O", 0.6735, 0.3432, 0.6439], ["Zn", 0.3544, 0.6104, 0.7147]]}, "definitions": "The barrier for holes is the channel's valence edge less the insulator's, and that for electrons is the insulator's conduction edge less the channel's. By our own rule, the glass's valence edge passes over one filled level for every 20 anions, which in oxides usually puts it 0.2 to 0.7 eV under the highest, and with nitrogen can put it further. Its conduction edge passes over up to as many empty levels that are spread over fewer than ten atoms.", "run_times": ["r²SCAN and HSE06 on the channel's crystal (4 atoms): 11 s on 16 vCPUs (Intel Xeon).", "melt, quench and vibrations of the glass with PET-MAD, 6 runs (120 atoms): 2,623 to 2,769 s each on 4 vCPUs (AMD EPYC).", "r²SCAN relaxation of the glass in the DFT code, 6 runs (120 atoms): 228 to 1,535 s each on 16 vCPUs (AMD EPYC, Intel Xeon).", "levels of the glass in the DFT code, once with HSE06 and twice with dielectric-dependent PBE0, 6 runs (120 atoms): 412 to 1,030 s each on 16 vCPUs (AMD EPYC, Intel Xeon).", "melt and quench of the insulator on the channel with PET-MAD, 10 runs (304 atoms): 596 to 3,582 s each on 16 vCPUs (AMD EPYC, Intel Xeon).", "r²SCAN relaxation of the stack in the DFT code, 10 runs (394 atoms): 591 to 1,697 s each on 16 vCPUs (Intel Xeon)."]}